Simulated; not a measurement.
{"formula": "KCuZrTe2S", "space_group": "Cmcm", "property": "band gap", "method": {"name": "HSE06, without phonons or spin–orbit coupling, but for the values that name the coupling", "program": "dft", "known_error": "In our tests on nine compounds of Cu with an early transition metal, HSE06 was usually too wide, by 0.3 eV on average, and in two such oxides of Ag it was within 0.25."}, "notes": ["The change that spin–orbit coupling makes to the gap is from HSE06 made self-consistent with it.", "The remaining notes are on the crystal's structure and ground state.", "r²SCAN+rVV10 puts Cu's and Ag's filled d levels too high, so such a compound's gap is typically 0.6 to 1.1 eV too narrow, and can close."], "caution": "Some of these results are doubtful; see the notes after them.", "structure": {"cell": {"a": 3.984, "b": 15.178, "c": 10.177}, "sites": [["K", "4c", 0, 0.2765, 0.25], ["Cu", "4c", 0, 0.528, 0.25], ["Zr", "4a", 0, 0, 0], ["Te", "8f", 0, 0.3653, 0.5528], ["S", "4c", 0, 0.9487, 0.25]], "relaxed_in": "r²SCAN+rVV10", "starting_structure": "a calculated one from the Open Quantum Materials Database"}, "values": {"band_gap_eV": 0.3, "gap_type": "direct", "valence_top_at": "Γ", "conduction_bottom_at": "Γ", "least_direct_gap_eV": 0.3, "band_gap_with_spin_orbit_eV": 0.2, "least_direct_gap_with_spin_orbit_eV": 0.2}, "ground_state": {"method": "r²SCAN+rVV10", "program": "dft", "energy_above_hull_meV_per_atom": 18, "band_gap_eV": 0.0, "band_gap_with_spin_orbit_eV": 0.0, "magnetic_order": "none"}, "notes_on_the_results": {"notes": ["In so narrow a gap the coupling may have inverted the bands, which this calculation doesn't check."]}, "run_times": {"this_property": ["HSE06 single point with band energies, 8 runs (12 atoms): from 12 s (20 k-points, bands at 5 k-points) to 51 s (81 k-points, bands at 5 k-points) on 16 vCPUs, summing to 4.4 min.", "HSE06 single point, 3 runs (12 atoms): from 26 s (48 k-points) to 28 s (81 k-points) on 16 vCPUs (Intel Xeon), summing to 81 s.", "HSE06+SOC single point with band energies, 3 runs (12 atoms, 48 k-points): from 3.2 min (bands at 1 k-point) to 5.0 min (bands at 4 k-points) on 32 vCPUs (Intel Xeon), summing to 12 min.", "Together these used 8.1 vCPU-hours."]}}